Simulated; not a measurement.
{"formula": "GdRh2", "space_group": "Fd-3m", "property": "orbital make-up of the electronic states", "method": {"name": "r²SCAN, with Löwdin's projections of the states", "program": "our DFT code", "known_error": "In our tests on 61 crystals, our DFT code and VASP agreed within 0.05 eV on a centre and 1 point on a share nine times in ten, but another choice of orbitals often changes a share by 10 to 60% of itself, and typically moves a centre by 0.1 eV, or by 0.3 for an early metal's d and 0.7 for a metal's p."}, "notes": ["Our DFT code projects the states on free atoms' orbitals, made orthogonal by Löwdin's method, and our own script averages over energy, so counts and shares are approximate.", "A shell's centre is the mean energy of the middle 80% of its filled states, over all its element's atoms, and its marks are the means around their 10% and 90% points. Its count includes its share of the bonds, so a formally empty shell has one too.", "r²SCAN puts Gd's filled 4f states about 3 eV too high, and its empty ones too low.", "Energies are from the Fermi level, and states are counted down to −12 eV, or −17 for Gd 5d. A shell may have gaps between its marks, so its centre is a mean and needn't be a level. Weight in a distant band can pull a mark far out, and the centre too.", "Densities of states are of both spins, and are converged to about 5%, except beside narrow peaks and in dips. Those at the Fermi level are averaged over about 0.1 eV, so beside a steep edge they take in its tail.", "The rest of the states lies in shells that aren't named, such as most elements' outer s, or in no orbital, as between the atoms. Most metals' empty p shells aren't projected on, so their neighbours' counts and shares take in part of that weight.", "The d shell of Gd is wide enough to take in part of the neighbours' states, so its weight in the filled states and at the Fermi level can be too high.", "These states are calculated without spin–orbit coupling, which would split Gd 4f.", "The remaining notes are on the crystal's structure and ground state.", "r²SCAN can choose the wrong magnetic order in a metal."], "values": {"filled_shells": {"Gd 5d": {"electrons_per_atom": 2.1, "centre_eV": -2.6, "lower_mark_eV": -4.4, "upper_mark_eV": -0.7}, "Gd 4f": {"electrons_per_atom": 7.1, "centre_eV": -5.07, "lower_mark_eV": -5.2, "upper_mark_eV": -4.9}, "Rh 4d": {"electrons_per_atom": 8.3, "centre_eV": -2.52, "lower_mark_eV": -4.4, "upper_mark_eV": -0.7}}, "states_at_the_fermi_level_per_eV_per_atom": 0.48, "mean_states_per_eV_per_atom_in_ranges_from_the_fermi_level": {"−1.5 to 0 eV": 1.25, "−0.3 to 0 eV": 0.69, "0 to 0.3 eV": 0.45, "0 to 1.5 eV": 0.66}, "shares_at_the_fermi_level_percent": {"Rh 4d": 68, "Gd 5d": 22, "Gd 4f": 1, "the rest": 9}, "states_at_the_fermi_level_per_eV_per_atom_of_its_element": {"Gd 5d": 0.32, "Gd 4f": 0.017, "Rh 4d": 0.49}}, "structure": {"origin_choice": 2, "cell": {"a": 7.523}, "sites": [["Gd", "8a", 0.125, 0.125, 0.125], ["Rh", "16d", 0.5, 0.5, 0.5]], "relaxed_in": "r²SCAN", "starting_structure": "a calculated one from the Materials Project"}, "ground_state": {"method": "r²SCAN", "program": "our DFT code", "energy_above_hull_meV_per_atom": 0, "magnetic_order": "ferromagnetic"}, "notes_on_the_results": {"notes": ["Within 1.5 eV of the Fermi level the density of states, per eV and atom and averaged over about 0.1 eV, is highest (2.18) at −1.05 eV. Within 1.5 eV of the Fermi level it is lowest (0.43) at +0.10 eV."]}, "run_times": {"this_property": ["Our DFT code, r²SCAN single point with density of states (6 atoms, 8×8×8 k-mesh, 15×15×15 k-mesh for the density of states, spin-polarised): 40 s on 4 vCPUs (AMD EPYC)."]}}